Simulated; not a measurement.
{"formula": "BaZn2AlSi", "space_group": "Imm2", "property": "relaxed structure and formation energy", "method": {"name": "r²SCAN", "program": "dft", "known_error": "On alloys and other crystals with few anions or none in our tests, it missed measured formation enthalpies by 0.05 eV per atom and volumes by 1.5% on average. Its competing phases and elements may have used any of our builds. Put on one zero, their energies agreed within 0.13 meV per atom in nine of ten, but about one magnetic run in fifty ended in another state."}, "notes": ["A learned potential took the relaxation's first steps, and DFT finished it. No distortion of lower symmetry was looked for, except any that an order of spins or orbitals brings, so the crystal may be unstable against one.", "The hull is built from a list of measured and predicted phases of these elements, in the same method. Most of those were relaxed by a learned potential and then loosely by DFT, which in a few left the potential's cell as it was.", "The states at the Fermi level are averaged over about 0.1 eV.", "A label such as Zn1 counts that element's sites, in the structure's order.", "The formation energy is relative to bcc Ba, hcp Zn, fcc Al and diamond Si.", "Our list of phases has no other structure of this formula, so none was compared."], "values": {"formation_energy_eV_per_atom": -0.318, "energy_above_hull_meV_per_atom": 27, "cohesive_energy_eV_per_atom": 2.97, "band_gap_eV": 0.0, "states_at_fermi_level_per_eV_per_atom": 0.27, "unenhanced_sommerfeld_coefficient_mJ_per_K2_per_mol_of_atoms": 0.64, "density_g_per_cm3": 5.05, "volume_Å3_per_atom": 21.27, "magnetic_order": "none", "dimensions_of_bonding": 3, "is_polar": true, "nearest_neighbours_Å": {"Zn–Zn": 2.61, "Al–Si": 2.62, "Ba–Si": 3.35}, "neighbours": {"Ba": "4 Si at 3.35 Å, 8 Zn (4 at 3.37, 2 at 3.52 and 2 at 3.56 Å) and 4 Al (2 at 3.52 and 2 at 3.56 Å)", "Zn1": "2 Zn at 2.61 Å, 1 Si at 2.63 Å, 2 Al at 2.64 Å and 4 Ba at 3.37 Å", "Zn2": "2 Zn at 2.61 Å, 2 Si at 2.66 Å, 4 Al at 3.09 Å and 4 Ba (2 at 3.52 and 2 at 3.56 Å) [distorted cuboctahedron]", "Al": "2 Si at 2.62 Å, 6 Zn (2 at 2.64 and 4 at 3.09 Å) and 4 Ba (2 at 3.52 and 2 at 3.56 Å)", "Si": "2 Al at 2.62 Å, 3 Zn (1 at 2.63 and 2 at 2.66 Å) and 4 Ba at 3.35 Å"}, "lowest_mixture_of_other_formulas": [{"formula": "BaZn13", "space_group": "Fm-3c", "share_of_atoms": 0.386, "formation_energy_eV_per_atom": -0.216, "structure_is_from": "the Materials Project"}, {"formula": "Ba3ZnAl2Si3", "space_group": "P-62m", "share_of_atoms": 0.372, "formation_energy_eV_per_atom": -0.477, "structure_is_from": "our own calculations"}, {"formula": "BaAl2Si2", "space_group": "Pnma", "share_of_atoms": 0.19, "formation_energy_eV_per_atom": -0.369, "structure_is_from": "the Materials Project"}, {"formula": "BaAl4", "space_group": "I4/mmm", "share_of_atoms": 0.052, "formation_energy_eV_per_atom": -0.28, "structure_is_from": "the Materials Project"}], "energy_above_that_mixture_meV_per_atom": 27}, "structure": {"cell": {"a": 4.323, "b": 4.417, "c": 11.137}, "sites": [["Ba", "2a", 0, 0, 0], ["Zn", "2a", 0, 0, 0.3805], ["Zn", "2b", 0, 0.5, 0.7498], ["Al", "2b", 0, 0.5, 0.2502], ["Si", "2a", 0, 0, 0.6171]], "relaxed_in": "r²SCAN", "before_relaxation": {"source": "a calculated one from the Alexandria database", "space_group": "Imm2", "cell": {"a": 4.37, "b": 4.454, "c": 11.145}, "sites": [["Ba", "2a", 0, 0, 0], ["Zn", "2a", 0, 0, 0.3815], ["Zn", "2b", 0, 0.5, 0.749], ["Al", "2b", 0, 0.5, 0.2497], ["Si", "2a", 0, 0, 0.6164]]}}, "notes_on_the_results": {"notes": ["No lower state came from starting with parallel spins."]}, "run_times": {"relaxation_and_ground_state": ["The learned potential PET-MAD, first guess at the structure, which DFT may not use (5 atoms): 16 s on 4 vCPUs (AMD EPYC).", "r²SCAN single point, 5 runs (5 atoms): from 6 s (288 k-points, light settings) to 27 s (864 k-points) on 4 vCPUs (AMD EPYC), summing to 78 s.", "r²SCAN relaxation (5 atoms, 432 k-points, 6 steps): 17 s on 4 vCPUs (AMD EPYC).", "r²SCAN relaxation (5 atoms, 864 k-points, 4 steps): 10 s on 16 vCPUs (AMD EPYC).", "r²SCAN single point with band energies (5 atoms, 400 k-points, bands at 327 k-points): 24 s on 4 vCPUs (AMD EPYC).", "Together these used 12 vCPU-minutes."]}}